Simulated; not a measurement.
{"material": "amorphous SiO₂/largely crystalline HfO₂ with an oxide layer of 75% Ac and 25% Ga", "family": "dipole layers between amorphous silica and largely crystalline hafnia", "design": {"dopant": "Ac", "codopant": "Ga", "share": 25}, "added_cations_1e14_per_cm2": {"Ac": 5.44, "Ga": 1.81}, "method": "Learned potentials made this structure. NEP89 quenched the two films, and PET-MAD relaxed them, and then, with every mass set to 25 u, melted the middle of the stack at 5000 K, held it at 3200 K for 4.5 ps, cooled it to 1400 K in 9 ps and then to 100 K, and relaxed it. r²SCAN at 500 eV (PAW, Γ point, dipole correction) then relaxed it for up to 12 steps, towards 0.12 eV/Å. Atoms tagged 0 stayed where the potentials put them, and those tagged 2 moved as one body. The undoped stacks' and crystalline oxides' values were calculated beforehand in the DFT code, with the same PAW files. A threshold shift is the vacuum step of a blank, which is the same stack with a layer of HfO₂, less this stack's.", "check_against_measurements": "This method missed its check: for six elements, differences between mean shifts were 0.32 V off, where 0.25 was allowed and predicting no change gives 0.44. That supports a large change's direction, and not its size. The other quantities are unchecked. No measured shift was compared for Ac. No measured shift was compared for Ga.", "limits": "There is no silicon channel, gate metal or fixed charge, and the layer was put at the interface by hand. The potentials have no explicit long-range electrostatics. PET-MAD's energies favour large dipoles more than r²SCAN's do, so it probably exaggerates differences between layers. The slab's free faces can set its gap. The melt's height is fixed by an assumed volume for each oxide, which the added thickness mostly repeats.", "note": "This is one small glass. Its step scatters from glass to glass by 0.6 to 1.2 V, depending on the layer, so only the mean of many is a prediction. A state's shares are as the DFT code divides it among the atoms, and another division would give other shares.", "zero_of_the_shifts": "The blank only adds HfO₂ to HfO₂, which should shift nothing, yet its vacuum step lies 0.26 ± 0.05 V from that of the stack with no layer, for an unknown cause. So the zero of these shifts is unsure by about that much, and those from the blank were mostly more negative than the measured ones.", "threshold_shift_of_all_cells_V": {"mean": -0.491, "standard_error": 0.072, "cells": 126, "mean_from_the_stack_with_no_layer": -0.238}, "r2SCAN": {"vacuum_step_hafnia_less_silica_eV": -2.047, "slab_gap_eV": 3.636, "highest_filled_state_shares": {"O": 0.9, "Si": 0.0, "Hf": 0.01, "Ac": 0.09, "Ga": 0.0}, "lowest_empty_state_shares": {"O": 0.39, "Si": 0.0, "Hf": 0.61, "Ac": 0.0, "Ga": 0.0}, "threshold_shift_V": 0.944, "largest_force_left_eV_per_angstrom": 0.071, "dopants": {"Ac": {"effective_coordination_number": 5.55, "oxygen_bond_angstrom": 2.518, "share_of_its_oxygens_on_Si": 0.32, "share_of_its_oxygens_on_Hf": 0.5}, "Ga": {"effective_coordination_number": 4.01, "oxygen_bond_angstrom": 1.878, "share_of_its_oxygens_on_Si": 0.44, "share_of_its_oxygens_on_Hf": 0.33}}, "Si_O_Si_bridges": 43, "oxygens_on_one_Si": 9, "O_O_bonds": 0}, "structure_from_the_learned_potentials": {"cell_angstrom": [10.5, 10.5, 30.0], "elements": "O Si O Si O O Si Si O Si O Si O O O O Si O O O O Si Si O O O Si O O O O O Si O O O O Si O O O O Si O O Si Si Si O O O Si O O Si O O O O O O Si Si O O O O O Si Si Si Si O O O O O Hf O Hf O Hf O O O O Hf O O O Hf O O O Hf Hf O O O O O Hf O O O Hf O O O O O Hf Hf Hf Hf Hf Hf O O Hf O O O O Hf Hf O Hf O O Hf O Hf O O O O Hf Hf Hf O O O O O O Ac O O O Ac O Ac O O Ga Ac O O O Ac O Ga Ac", "tags": "11000111100000111010100001100110101010001001010000001100100111111111110012121112111122121221121111122122122212211212212221221212222211112212121111111111111111111111", "positions_angstrom": [[2.844, 0.405, 12.986], [7.921, 2.129, 13.478], [5.775, 4.204, 5.744], [0.482, 7.724, 6.387], [7.397, 4.171, 7.753], [2.776, 3.659, 10.16], [5.775, 0.89, 10.14], [1.864, 7.086, 13.622], [7.28, 3.388, 12.617], [7.151, 4.893, 6.307], [1.87, 5.605, 8.622], [2.647, 4.184, 8.632], [4.549, 8.046, 6.645], [10.038, 4.964, 7.618], [6.652, 2.238, 9.74], [7.016, 5.121, 10.512], [6.367, 6.558, 10.066], [0.224, 9.252, 5.842], [7.584, 7.647, 9.907], [6.677, 8.81, 7.758], [5.208, 1.193, 11.581], [1.114, 0.074, 6.295], [10.056, 5.0, 5.987], [2.691, 8.866, 8.548], [0.391, 0.531, 7.663], [0.99, 4.627, 11.869], [2.138, 3.518, 11.634], [0.072, 7.45, 7.962], [1.223, 1.496, 5.514], [10.24, 6.115, 10.141], [0.412, 10.122, 12.327], [8.544, 4.627, 5.483], [3.333, 9.846, 9.686], [0.797, 4.043, 5.507], [1.088, 2.12, 11.588], [3.434, 2.932, 5.798], [6.858, 10.162, 10.079], [5.918, 7.465, 7.276], [4.088, 4.281, 7.897], [10.306, 6.548, 5.505], [3.27, 7.308, 12.843], [8.363, 1.619, 7.848], [0.286, 5.98, 8.643], [9.159, 3.462, 10.742], [2.669, 10.062, 6.348], [8.015, 4.366, 11.534], [9.507, 0.617, 8.471], [7.537, 9.067, 9.103], [5.611, 6.534, 8.568], [2.092, 7.518, 6.335], [8.942, 9.605, 8.575], [4.738, 3.371, 6.701], [9.324, 1.769, 12.686], [9.798, 1.08, 10.007], [7.131, 2.637, 8.238], [1.788, 3.089, 7.76], [8.958, 5.478, 12.302], [5.706, 2.26, 7.471], [6.842, 6.506, 6.339], [7.786, 7.709, 18.494], [4.517, 0.362, 9.198], [9.908, 2.101, 11.216], [4.496, 8.095, 12.089], [5.457, 6.978, 11.356], [3.131, 3.406, 12.823], [0.555, 7.055, 12.574], [3.911, 8.894, 10.835], [2.131, 0.184, 10.35], [1.702, 0.41, 11.89], [10.441, 5.828, 11.711], [1.808, 2.898, 6.123], [3.081, 8.616, 6.982], [2.165, 1.923, 15.758], [2.02, 9.002, 24.513], [8.848, 2.637, 20.456], [5.52, 9.0, 24.509], [7.568, 0.1, 18.705], [0.242, 6.851, 20.424], [0.245, 8.146, 18.698], [3.771, 2.603, 24.076], [8.48, 2.636, 17.82], [3.959, 1.28, 20.284], [2.15, 8.052, 20.448], [8.98, 7.974, 20.675], [3.773, 4.072, 22.685], [7.272, 4.071, 22.694], [5.265, 4.187, 18.842], [2.029, 6.559, 24.458], [1.989, 0.433, 20.771], [0.27, 4.075, 22.697], [7.269, 2.598, 24.08], [3.518, 0.196, 18.711], [5.569, 0.21, 20.899], [9.019, 6.558, 24.465], [3.784, 6.74, 20.454], [0.074, 1.475, 20.386], [8.989, 5.302, 17.094], [7.21, 0.663, 13.542], [2.013, 5.474, 20.82], [2.024, 3.751, 24.505], [7.274, 1.346, 22.494], [5.002, 8.19, 17.664], [3.778, 6.6, 22.499], [0.262, 1.349, 22.499], [3.741, 5.63, 18.752], [5.523, 5.189, 22.982], [0.268, 9.321, 22.7], [7.273, 6.599, 22.503], [0.276, 5.524, 18.928], [3.769, 9.32, 22.693], [9.018, 3.75, 24.513], [9.024, 4.196, 18.894], [1.992, 4.356, 18.928], [3.771, 7.851, 24.086], [1.939, 9.481, 19.049], [0.27, 7.854, 24.093], [9.02, 5.19, 22.989], [0.546, 2.933, 19.085], [5.521, 1.306, 24.445], [7.27, 7.851, 24.09], [3.769, 1.345, 22.494], [9.063, 0.077, 20.831], [7.272, 9.318, 22.695], [5.522, 6.556, 24.459], [9.02, 9.262, 19.128], [0.268, 2.602, 24.083], [5.83, 2.364, 19.547], [5.521, 10.434, 22.976], [0.272, 6.601, 22.508], [9.018, 9.002, 24.517], [2.018, 10.438, 22.982], [5.518, 3.748, 24.506], [7.272, 6.663, 20.295], [5.339, 7.829, 19.693], [7.129, 5.037, 19.021], [9.006, 5.468, 20.768], [2.018, 1.31, 24.45], [9.018, 10.438, 22.983], [7.31, 1.27, 20.333], [2.023, 5.191, 22.983], [1.81, 4.453, 16.987], [9.016, 1.307, 24.456], [3.462, 3.133, 19.625], [5.46, 5.484, 20.859], [8.221, 2.525, 14.998], [8.955, 7.676, 15.718], [6.533, 1.431, 16.63], [5.188, 9.084, 13.172], [5.34, 9.764, 16.654], [5.954, 6.752, 16.714], [9.433, 9.348, 13.959], [2.936, 8.33, 17.588], [2.947, 10.309, 15.288], [0.208, 0.155, 18.811], [4.837, 1.375, 14.746], [7.804, 6.731, 16.805], [3.483, 3.736, 15.118], [1.904, 5.771, 14.552], [10.285, 0.104, 15.603], [5.195, 3.486, 17.039], [10.366, 2.275, 16.282], [1.433, 8.303, 14.623], [5.343, 0.46, 13.203], [0.603, 6.664, 16.554]]}, "structure_after_r2SCAN": {"cell_angstrom": [10.5, 10.5, 30.0], "elements": "O Si O Si O O Si Si O Si O Si O O O O Si O O O O Si Si O O O Si O O O O O Si O O O O Si O O O O Si O O Si Si Si O O O Si O O Si O O O O O O Si Si O O O O O Si Si Si Si O O O O O Hf O Hf O Hf O O O O Hf O O O Hf O O O Hf Hf O O O O O Hf O O O Hf O O O O O Hf Hf Hf Hf Hf Hf O O Hf O O O O Hf Hf O Hf O O Hf O Hf O O O O Hf Hf Hf O O O O O O Ac O O O Ac O Ac O O Ga Ac O O O Ac O Ga Ac", "tags": "11000111100000111010100001100110101010001001010000001100100111111111110012121112111122121221121111122122122212211212212221221212222211112212121111111111111111111111", "positions_angstrom": [[2.857, 0.366, 12.906], [7.843, 2.119, 13.487], [5.775, 4.204, 5.744], [0.482, 7.724, 6.387], [7.397, 4.171, 7.753], [2.73, 3.635, 10.142], [5.784, 0.89, 10.129], [1.773, 7.152, 13.545], [7.253, 3.401, 12.635], [7.151, 4.893, 6.307], [1.87, 5.605, 8.622], [2.647, 4.184, 8.632], [4.549, 8.046, 6.645], [10.038, 4.964, 7.618], [6.66, 2.244, 9.735], [6.992, 5.126, 10.524], [6.344, 6.566, 10.081], [0.224, 9.252, 5.842], [7.564, 7.657, 9.924], [6.677, 8.81, 7.758], [5.199, 1.222, 11.549], [1.114, 0.074, 6.295], [10.056, 5.0, 5.987], [2.691, 8.866, 8.548], [0.391, 0.531, 7.663], [0.952, 4.631, 11.849], [2.089, 3.517, 11.615], [0.072, 7.45, 7.962], [1.223, 1.496, 5.514], [10.174, 6.076, 10.11], [0.401, 10.129, 12.194], [8.544, 4.627, 5.483], [3.347, 9.874, 9.655], [0.797, 4.043, 5.507], [1.032, 2.124, 11.619], [3.434, 2.932, 5.798], [6.881, 10.171, 10.087], [5.918, 7.465, 7.276], [4.088, 4.281, 7.897], [10.306, 6.548, 5.505], [3.192, 7.34, 12.785], [8.363, 1.619, 7.848], [0.286, 5.98, 8.643], [9.125, 3.434, 10.78], [2.669, 10.062, 6.348], [7.985, 4.361, 11.544], [9.507, 0.617, 8.471], [7.537, 9.067, 9.103], [5.611, 6.534, 8.568], [2.092, 7.518, 6.335], [8.942, 9.605, 8.575], [4.738, 3.371, 6.701], [9.169, 1.615, 12.628], [9.81, 1.094, 9.982], [7.131, 2.637, 8.238], [1.788, 3.089, 7.76], [8.932, 5.471, 12.305], [5.706, 2.26, 7.471], [6.842, 6.506, 6.339], [7.493, 7.823, 18.371], [4.56, 0.345, 9.152], [9.858, 2.057, 11.233], [4.447, 8.117, 12.071], [5.419, 6.989, 11.357], [3.118, 3.406, 12.763], [0.496, 7.097, 12.471], [3.892, 8.91, 10.799], [2.176, 0.285, 10.279], [1.704, 0.42, 11.819], [10.398, 5.824, 11.682], [1.808, 2.898, 6.123], [3.081, 8.616, 6.982], [1.928, 2.063, 15.644], [1.738, 9.156, 24.4], [8.606, 2.772, 20.475], [5.238, 9.154, 24.396], [7.264, 0.193, 18.596], [-0.042, 7.0, 20.306], [-0.036, 8.299, 18.61], [3.489, 2.756, 23.962], [8.071, 2.709, 17.943], [3.695, 1.415, 20.166], [1.878, 8.196, 20.346], [8.679, 8.111, 20.566], [3.491, 4.226, 22.571], [6.99, 4.225, 22.58], [4.985, 4.299, 18.749], [1.747, 6.713, 24.344], [1.702, 0.54, 20.681], [-0.012, 4.229, 22.583], [6.988, 2.752, 23.966], [3.19, 0.381, 18.582], [5.31, 0.344, 20.789], [8.738, 6.712, 24.351], [3.498, 6.875, 20.337], [-0.209, 1.606, 20.293], [8.698, 5.378, 17.042], [6.992, 0.753, 13.684], [1.742, 5.617, 20.733], [1.742, 3.905, 24.392], [6.992, 1.5, 22.38], [4.761, 8.221, 17.551], [3.497, 6.754, 22.386], [-0.019, 1.503, 22.385], [3.466, 5.759, 18.643], [5.241, 5.343, 22.868], [-0.014, 9.474, 22.586], [6.991, 6.752, 22.389], [0.024, 5.692, 18.826], [3.487, 9.474, 22.579], [8.736, 3.903, 24.4], [8.719, 4.337, 18.821], [1.708, 4.488, 18.841], [3.49, 8.005, 23.972], [1.656, 9.615, 18.933], [-0.012, 8.008, 23.979], [8.738, 5.344, 22.876], [0.247, 3.088, 19.032], [5.24, 1.46, 24.332], [6.989, 8.004, 23.976], [3.487, 1.499, 22.38], [8.785, 0.201, 20.718], [6.991, 9.472, 22.582], [5.24, 6.71, 24.345], [8.727, 9.391, 19.012], [-0.013, 2.756, 23.97], [5.507, 2.546, 19.591], [5.239, 10.588, 22.863], [-0.01, 6.755, 22.394], [8.736, 9.156, 24.404], [1.737, 10.592, 22.869], [5.236, 3.902, 24.392], [6.97, 6.819, 20.176], [5.076, 7.945, 19.598], [6.832, 5.175, 18.971], [8.739, 5.615, 20.669], [1.737, 1.464, 24.336], [8.737, 10.592, 22.87], [7.062, 1.451, 20.16], [1.742, 5.345, 22.87], [1.517, 4.516, 16.92], [8.735, 1.461, 24.343], [3.159, 3.255, 19.524], [5.162, 5.635, 20.777], [8.26, 2.541, 14.977], [8.719, 7.748, 15.614], [6.329, 1.487, 16.444], [5.128, 9.113, 13.137], [5.108, 9.8, 16.593], [5.701, 6.788, 16.592], [9.385, 9.42, 13.869], [2.682, 8.433, 17.54], [2.672, 10.395, 15.321], [-0.087, 0.328, 18.685], [4.595, 1.45, 14.712], [7.548, 6.808, 16.672], [3.303, 3.844, 15.072], [1.785, 5.852, 14.489], [10.367, 0.047, 15.615], [4.987, 3.556, 16.99], [10.246, 2.227, 16.434], [1.296, 8.36, 14.524], [5.072, 0.505, 13.181], [0.366, 6.75, 16.437]]}, "run_times": ["melt and quench of 2 cells with the learned potential PET-MAD, 64 runs (164 atoms): 3,773 to 7,438 s each on 4 vCPUs (AMD EPYC).", "r²SCAN relaxation, 128 runs (164 atoms): 340 to 8,489 s each on 16 vCPUs (AMD EPYC, Intel Xeon).", "HSE06 single point, 4 runs (164 atoms): 819 to 1,460 s each on 16 vCPUs (AMD EPYC)."]}